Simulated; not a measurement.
{"formula": "Sn2Se3S", "space_group": "P-1", "property": "Bader charges", "method": {"name": "r²SCAN+rVV10, with Bader's analysis of the density", "program": "our DFT code", "known_error": "In our tests on over 100 crystals, our DFT code's and VASP's mean charges of an element differed by 0.01 e in the median, and by about 0.3 e at most, in perchlorates, where our DFT code's match a calculation with all the electrons."}, "notes": ["A Bader charge is not an oxidation state: in a salt it's usually smaller, and in an alloy it also counts how the atoms share the space.", "Our own script averages the atoms' charges, and gives any maximum of the density on a bond between two like atoms of a non-metal or metalloid to those atoms.", "The values leave out spin–orbit coupling."], "caution": "The crystal's structure or ground state is in some doubt; see the notes after the results.", "structure": {"cell": {"a": 6.661, "b": 7.566, "c": 7.566, "alpha": 60.01, "beta": 73.25, "gamma": 89.72}, "sites": [["Sn", "2i", 0.0006, 0.0001, 0.2527], ["Sn", "2i", 0.001, 0.502, 0.7486], ["Se", "2i", 0.251, 0.8739, 0.9988], ["Se", "2i", 0.2525, 0.3744, 0.4983], ["Se", "2i", 0.2526, 0.3753, 0.9988], ["S", "2i", 0.2273, 0.8705, 0.5073]], "relaxed_in": "r²SCAN+rVV10", "starting_structure": "a calculated one from the Open Quantum Materials Database"}, "values": {"mean_charges_e": {"Sn": 1.46, "Se": -0.68, "S": -0.86}, "mean_basin_volumes_Å3": {"Sn": 16.0, "Se": 31.5, "S": 29.2}}, "ground_state": {"method": "r²SCAN+rVV10", "program": "our DFT code", "energy_above_hull_meV_per_atom": 10, "magnetic_order": "none"}, "notes_on_the_results": {"notes": ["The remaining notes are on the crystal's structure and ground state.", "At its size, the gap in r²SCAN+rVV10 is typically 20 to 40% too narrow, by our tests, and can be under half the real one."]}, "run_times": {"this_property": ["Our DFT code, r²SCAN+rVV10 single point with Bader charges (12 atoms, 144 k-points): 20 s on 16 vCPUs (AMD EPYC)."]}}